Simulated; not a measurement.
{"formula": "Hf6MoIn5", "space_group": "Cmmm", "property": "relaxed structure and formation energy", "method": {"name": "r²SCAN", "program": "dft", "known_error": "On alloys and other crystals with few anions or none in our tests, it missed measured formation enthalpies by 0.05 eV per atom and volumes by 1.5% on average. Its competing phases and elements may have used any of our builds. Put on one zero, their energies agreed within 0.13 meV per atom in nine of ten, but about one magnetic run in fifty ended in another state."}, "notes": ["A learned potential took the relaxation's first steps, and DFT finished it. No distortion of lower symmetry was looked for, except any that an order of spins or orbitals brings, so the crystal may be unstable against one.", "The values with spin–orbit coupling rest on a further run, with no atom moved. All the others leave it out.", "The hull is built from a list of measured and predicted phases of these elements, in the same method. Most of those were relaxed by a learned potential and then loosely by DFT, which in a few left the potential's cell as it was.", "In our tests the cohesive energies of 22 transition metals missed by 0.4 eV per atom on average, and a compound carries its elements' errors in proportion.", "The states at the Fermi level are averaged over about 0.1 eV.", "A label such as Hf1 counts that element's sites, in the structure's order.", "The formation energy is relative to hcp Hf, bcc Mo and tetragonal In.", "Our list of phases has no other structure of this formula, so none was compared."], "values": {"formation_energy_eV_per_atom": -0.209, "energy_above_hull_meV_per_atom": 53, "cohesive_energy_eV_per_atom": 4.86, "band_gap_eV": 0.0, "states_at_fermi_level_per_eV_per_atom": 0.61, "unenhanced_sommerfeld_coefficient_mJ_per_K2_per_mol_of_atoms": 1.43, "density_g_per_cm3": 11.55, "volume_Å3_per_atom": 20.86, "magnetic_order": "none", "formation_energy_with_spin_orbit_eV_per_atom": -0.213, "band_gap_with_spin_orbit_eV": 0.0, "states_at_fermi_level_with_spin_orbit_per_eV_per_atom": 0.61, "dimensions_of_bonding": 3, "is_polar": false, "nearest_neighbours_Å": {"Hf–In": 2.93, "Hf–Mo": 2.94}, "neighbours": {"Hf1": "6 In (2 at 2.93, 2 at 3.18 and 2 at 3.20 Å), 2 Mo at 2.94 Å and 4 Hf at 3.11 Å [cuboctahedron]", "Hf2": "1 Mo at 2.99 Å, 7 In at 2.99 to 3.18 Å and 4 Hf (2 at 3.11 and 2 at 3.20 Å) [cuboctahedron]", "Mo": "8 Hf (4 at 2.94 and 4 at 2.99 Å) and 4 In at 3.11 Å [cuboctahedron]", "In1": "8 Hf (4 at 3.11 and 4 at 3.18 Å) and 4 In at 3.13 Å [cuboctahedron]", "In2": "8 Hf (2 at 2.93, 4 at 2.99 and 2 at 3.09 Å), 2 Mo at 3.11 Å and 2 In at 3.20 Å [cuboctahedron]", "In3": "8 Hf (4 at 3.12, 2 at 3.18 and 2 at 3.20 Å) and 4 In (2 at 3.13 and 2 at 3.15 Å) [cuboctahedron]"}, "lowest_mixture_of_other_formulas": [{"formula": "HfIn", "space_group": "P4/mmm", "share_of_atoms": 0.667, "formation_energy_eV_per_atom": -0.257, "structure_is_by_analogy": true}, {"formula": "Hf2MoIn", "space_group": "P4/mmm", "share_of_atoms": 0.333, "formation_energy_eV_per_atom": -0.273, "structure_is_from": "OQMD"}], "energy_above_that_mixture_meV_per_atom": 53}, "structure": {"cell": {"a": 4.397, "b": 13.433, "c": 8.475}, "sites": [["Hf", "4k", 0, 0, 0.2297], ["Hf", "8n", 0, 0.3365, 0.2395], ["Mo", "2b", 0.5, 0, 0], ["In", "2c", 0.5, 0, 0.5], ["In", "4i", 0, 0.1633, 0], ["In", "4j", 0, 0.1663, 0.5]], "relaxed_in": "r²SCAN", "before_relaxation": {"source": "a calculated one from the Alexandria database", "space_group": "Cmmm", "cell": {"a": 4.409, "b": 13.482, "c": 8.531}, "sites": [["Hf", "4k", 0, 0, 0.2286], ["Hf", "8n", 0, 0.3366, 0.2393], ["Mo", "2b", 0.5, 0, 0], ["In", "2c", 0.5, 0, 0.5], ["In", "4i", 0, 0.1638, 0], ["In", "4j", 0, 0.1662, 0.5]]}}, "notes_on_the_results": {"notes": ["No lower state came from starting with parallel or opposed spins."]}, "run_times": {"relaxation_and_ground_state": ["The learned potential PET-MAD, first guess at the structure, which DFT may not use (12 atoms): 15 s on 4 vCPUs (AMD EPYC).", "r²SCAN single point, 10 runs (12 atoms): from 22 s (144 k-points, light settings) to 1.9 min (144 k-points, spin-polarised, light settings) on 4 vCPUs (Intel Xeon), summing to 11 min.", "r²SCAN single point, 3 runs: from 9 s (12 atoms, 400 k-points) to 59 s (24 atoms, 80 k-points, spin-polarised, light settings) on 16 vCPUs, summing to 84 s.", "r²SCAN relaxation (12 atoms, 144 k-points, 6 steps): 21 s on 16 vCPUs (Intel Xeon).", "r²SCAN single point with band energies (12 atoms, 225 k-points, bands at 168 k-points): 13 s on 16 vCPUs (AMD EPYC).", "r²SCAN single point with density of states (12 atoms, 96 k-points, 768-point k-mesh for the density of states): 14 s on 16 vCPUs (AMD EPYC).", "r²SCAN+SOC single point with density of states (12 atoms, 96 k-points, 768-point k-mesh for the density of states): 62 s on 16 vCPUs (Intel Xeon).", "Together these used 96 vCPU-minutes."]}}